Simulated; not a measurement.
{"formula": "Mg2GeO4", "space_group": "Pnma", "property": "point defect", "of": {"defect": "O vacancy", "site": ["O", "8d", 0.1647, 0.521, 0.2661]}, "method": {"name": "DD-RSH-CAM supercell at one k-point, with the atoms held where r²SCAN left them after a search in PBEsol, and corrected for its size", "program": "VASP 6.6.1, with our DFT code for the band gap and the permittivities, and pydefect 0.10.1 for the correction", "known_error": "Seven anion vacancies' levels were 0.2 eV from measured ones on average."}, "notes": ["In our tests on nine oxides of Zn, Cd or main-group metals, DD-RSH-CAM's gap was always wider than the measured one, by 0.7 eV on average. So this gap may be too wide, and levels may lie nearer one edge or both than is given.", "The remaining notes are on the crystal's structure and ground state.", "A real form can lie above another if it is made at high pressure or temperature. DFT can also misrank two forms, as r²SCAN puts rutile above anatase, and hcp Co above bcc.", "The gap in r²SCAN is typically 20 to 30% too narrow, by our tests."], "caution": "Some of these results are doubtful; see the notes after them.", "structure": {"cell": {"a": 10.292, "b": 6.023, "c": 4.913}, "sites": [["Mg", "4a", 0, 0, 0], ["Mg", "4c", 0.2243, 0.25, 0.4928], ["Ge", "4c", 0.4053, 0.25, 0.9356], ["O", "4c", 0.06, 0.25, 0.7292], ["O", "4c", 0.4082, 0.25, 0.2883], ["O", "8d", 0.1647, 0.521, 0.2661]], "relaxed_in": "r²SCAN", "starting_structure": "a calculated one from the Materials Project"}, "values": {"host_band_gap_eV": 7.62, "stable_charges": [2, 0], "further_charges_may_be_stable": true, "transition_levels": [{"charges": "+2/0", "above_valence_band_eV": 4.16, "below_conduction_band_eV": 3.46}]}, "ground_state": {"method": "r²SCAN", "program": "our DFT code", "energy_above_hull_meV_per_atom": 18, "magnetic_order": "none"}, "notes_on_the_results": {"notes": ["Charges from +2 to 0 were calculated, in a supercell of 112 atoms whose images lie 11.5 Å apart. There, at one mean-value k-point, away from Γ, VASP relaxed eight defect structures with PBEsol, and then, with r²SCAN, the best at each charge that the defect held. A relaxation stops, often at its first step in the second functional, once it is predicted to gain under 4 meV more in the first or 8 meV in the second, and that gain is counted. One that runs out of steps may have up to 50 meV left. The size correction (after Kumagai and Oba) uses a static permittivity of 7.4 to 7.7 by axis. Of three sites it is on the one that is lowest at a charge of +2, by 0.40 and 2.11 eV in PBEsol. Its other charges were started only there, and on another site its levels may differ.", "VASP then ran DD-RSH-CAM on three of the defect's structures and on the perfect cell, with the atoms held. Those are the states that were stable in r²SCAN or might become so, and the hybrid hasn't tested any other charge. The valence-band top is the perfect cell's highest level, moved by r²SCAN's step from its k-point to the true top, and the gap of 7.6 eV is DD-RSH-CAM's by our DFT code. DD-RSH-CAM's share of exact exchange falls from 100% at short range to 33% at long range, which is the inverse of the crystal's electronic permittivity, and is half way between at 0.3 Å.", "As the Fermi level rises through the gap, the defect's charge goes from +2 to 0. (+2/0) lies 4.16 eV above the valence-band top and 3.46 eV below the conduction-band bottom. It takes more than one electron at once (negative U), and there the charge +1 lies 0.18 eV higher. No negative state was found to be stable in the gap.", "Counting from the valence-band top, the study from r²SCAN's energies, in HSE06's gap of 5.5 eV, has (+2/0) at 2.50 eV. That puts (+2/0) 2.97 eV below HSE06's conduction-band bottom.", "At a charge of +2, its nearest Ge (at first 1.76 Å away) moves about 0.8 Å outwards, and its 2 nearest Mg (at first 2.07 to 2.14 Å away) move about 0.3 Å outwards. At a charge of 0, its nearest Ge (at first 1.76 Å away) moves about 0.35 Å inwards, and its 2 nearest Mg (at first 2.07 to 2.14 Å away) move about 0.2 Å outwards.", "At a charge of +1, DD-RSH-CAM leaves a force of 1.7 eV/Å, net of any in the perfect cell, on an atom of a localised state that misses being stable by 0.18 eV, so that state might gain up to some tenths of an eV by relaxing.", "No run was made at a negative charge, since the search stops where PBEsol shows no level of the defect's own for more electrons, so such a state isn't ruled out.", "The remaining notes are on the crystal's structure and ground state.", "The crystal lies 18 meV per atom above another structure of this formula, a measured one (COD 9010486) in space group Fd-3m."]}, "run_times": {"this_property": ["Our DFT code, r²SCAN DFPT permittivity and Born charges with their ground state (28 atoms, 36 k-points, further k-points of its own for the field's response): 15 s on 16 vCPUs (AMD EPYC).", "Our DFT code, RPA@r²SCAN dielectric matrix at one q-point with its ground state (28 atoms, 2 k-points, 1,271 empty bands, 150 eV screening cutoff): 37 s on 16 vCPUs (AMD EPYC).", "Our DFT code, DD-RSH-CAM single point (28 atoms, 16 k-points): 63 s on 16 vCPUs (AMD EPYC).", "Our DFT code, r²SCAN single point (28 atoms, 36 k-points): 12 s on 4 vCPUs (AMD EPYC).", "Our DFT code, HSE06 single point (28 atoms, 16 k-points): 42 s on 16 vCPUs (AMD EPYC).", "Our DFT code, r²SCAN single point with band energies (28 atoms, 64 k-points, bands at 4 k-points): 22 s on 4 vCPUs (AMD EPYC).", "Our DFT code, r²SCAN DFPT Γ-point phonons, permittivity and Born charges with their ground state (28 atoms, 36 k-points, further k-points of its own for the field's response): 74 s on 16 vCPUs (AMD EPYC).", "pydefect, finite-size charge corrections, 10 runs: 1 to 3 s each on 4 vCPUs (AMD EPYC), summing to 17 s.", "Its runs, timed or not, include those on the perfect crystal, and the semilocal search for the defect's structures."]}}